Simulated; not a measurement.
{"formula": "Cu2Ge3O8", "space_group": "C2/m", "property": "altermagnetism and spin splitting", "method": {"name": "r²SCAN+U (U = 3 eV on Cu)", "program": "dft", "known_error": "Its classing of a given order agreed with a second analysis for all 137 antiferromagnets in our tests, so it is as sure as the calculated order and structure."}, "notes": ["These values belong to the calculated collinear order, which may well not be the real one, and another order would have others.", "The remaining notes are on the crystal's structure and ground state.", "In our tests on ten oxides and oxychlorides of divalent Cu, the gap in r²SCAN with a U missed measured ones by 0.4 eV on average, and was from 1.0 too narrow to 0.4 too wide.", "r²SCAN+U can choose the wrong magnetic order, or give one to a crystal that really has none."], "structure": {"cell": {"a": 9.779, "b": 5.633, "c": 4.951, "beta": 101.01}, "sites": [["Cu", "4i", 0.281, 0, 0.9304], ["Ge", "2a", 0, 0, 0], ["Ge", "4h", 0, 0.2615, 0.5], ["O", "4i", 0.0964, 0, 0.3628], ["O", "4i", 0.3951, 0, 0.6077], ["O", "8j", 0.1164, 0.227, 0.8669]], "relaxed_in": "r²SCAN+U (U = 3 eV on Cu)", "starting_structure": "a calculated one from the Alexandria database"}, "values": {"is_altermagnet": false, "largest_spin_moment_within_a_sphere_μB": 0.73}, "ground_state": {"method": "r²SCAN+U", "program": "dft", "energy_above_hull_meV_per_atom": 61, "magnetic_order": "antiferromagnetic"}, "notes_on_the_results": {"notes": ["In the calculated order, spins are opposed in half of the Cu–Cu pairs at 2.99 Å and in none at 4.21 Å. The real crystal's pattern can be another.", "It isn't an altermagnet, since a translation takes one spin's atoms to the other's, which makes the two spins' bands the same at every k-point. None of the orders that were searched is one."]}}